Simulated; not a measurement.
{"material": "amorphous La₀.₉Si₀.₁O₁.₅₅ on GaN", "family": "amorphous insulators on GaN and silicon carbide", "design": {"channel": "GaN", "host": "La", "guest": "Si", "share": 0.1, "nitrogen": 0}, "what": "one cell of amorphous La₀.₉Si₀.₁O₁.₅₅", "formula": "La34O59Si4", "method": "Quenched from the melt with the learned potential PET-MAD, which also gave the vibrations, and relaxed with its cell in r²SCAN (our DFT code). The gap with vibrations is from one snapshot, so its difference from the gap at rest is noisy. A gap is at Γ. It passes over one filled level for every 20 anions, and up to as many empty ones that are spread over fewer than ten atoms. The optical permittivity is from r²SCAN in VASP.", "check_against_measurements": {"summary": "Barriers for holes were compared with 18 photoemission values from three groups, mostly of simple oxides on GaN. A change of insulator within one group's values was 0.63 eV off, against 1.03 eV for predicting no change, but among the metal oxides alone it was hardly better than predicting no change. Barriers for electrons failed the same check (1.6 eV off, no better than no change), and oxynitrides, the interface's own dipole and the other properties are unchecked.", "properties": {"barrier for holes": {"bar": "missed, with an error in a change of 0.63 eV, where 0.5 was allowed and predicting no change gives 1.03", "least_change_taken_as_resolved": "0.65 eV"}}, "failed": {"barrier for electrons": "an error in a change of 1.63 eV, against a bar of 0.50 and 1.60 for predicting no change"}}, "known_limit": "Against 12 measured cases on GaN and SiC, ten of this method's conduction edges were within about 0.8 eV, as often high as low. MgO's was about 3 eV too low, and that of an oxide of Al and Ti 1.5 eV too high. So a change in the barrier for electrons between insulators was no better than predicting none.", "caveats": ["By our own rule, a cell is partly crystallised if its cations' strongest Bragg peak is over half a perfect crystal's. Glassy ones have 0.15 to 0.4 of it, and some lie between.", "The hybrid's gaps of these glasses can miss those of real films by about 2 eV either way. Silica's is 9.9 eV against a measured 8.9 (Afanas'ev and Stesmans, 2000), and MgO's barriers on GaN are 2.3 eV for holes and 0.1 for electrons, against a measured 1.2 and 2.8 (Supardan and colleagues, 2019)."], "quench_ps": 14.1, "partly_crystallised": false, "density_g_cm3": 5.908, "optical_permittivity_zz": 4.108, "gap_ev": {"r2scan": 3.905, "hse06": 4.933, "dielectric_dependent_pbe0": 5.613, "dielectric_dependent_pbe0_with_vibrations": 5.348}, "cations": {"La": {"anions_around": 6.529, "median_bond_angstrom": 2.468}, "Si": {"anions_around": 4.0, "median_bond_angstrom": 1.627}}, "largest_force_left_ev_angstrom": 0.017, "structure_from_learned_potential": {"lattice_angstrom": [[11.713, 0.0, 0.0], [0.0, 11.713, 0.0], [0.0, 0.0, 11.713]], "sites_fractional": [["O", 0.9982, 0.5312, 0.8498], ["La", 0.9735, 0.1033, 0.8757], ["La", 0.2304, 0.2116, 0.2911], ["La", 0.9635, 0.7252, 0.8969], ["O", 0.3026, 0.555, 0.3443], ["O", 0.0317, 0.6024, 0.3489], ["O", 0.7181, 0.1117, 0.9043], ["La", 0.7047, 0.1496, 0.7003], ["O", 0.1724, 0.7677, 0.5668], ["La", 0.1897, 0.5485, 0.7477], ["O", 0.0388, 0.5395, 0.6033], ["Si", 0.7318, 0.4545, 0.1904], ["La", 0.6409, 0.7958, 0.715], ["O", 0.6612, 0.5685, 0.2261], ["O", 0.7433, 0.4709, 0.5555], ["O", 0.2077, 0.2801, 0.4966], ["O", 0.9696, 0.922, 0.9591], ["La", 0.5606, 0.4832, 0.7407], ["O", 0.679, 0.6223, 0.8054], ["O", 0.6479, 0.1074, 0.3584], ["O", 0.577, 0.2261, 0.5638], ["La", 0.8807, 0.6762, 0.2137], ["O", 0.8037, 0.7333, 0.0301], ["La", 0.9859, 0.7164, 0.5058], ["O", 0.1638, 0.7312, 0.8313], ["La", 0.3217, 0.7106, 0.9663], ["La", 0.183, 0.6778, 0.2283], ["O", 0.8381, 0.4508, 0.2861], ["O", 0.0938, 0.0766, 0.3454], ["La", 0.5214, 0.019, 0.9021], ["O", 0.8943, 0.0346, 0.7087], ["O", 0.0717, 0.3953, 0.2352], ["O", 0.8667, 0.8043, 0.6925], ["O", 0.9394, 0.2841, 0.0114], ["La", 0.2194, 0.2268, 0.7249], ["La", 0.7231, 0.3079, 0.971], ["Si", 0.9537, 0.3671, 0.2998], ["O", 0.6588, 0.3377, 0.1923], ["O", 0.4024, 0.1691, 0.3989], ["La", 0.4415, 0.4989, 0.2237], ["O", 0.909, 0.2479, 0.241], ["O", 0.2969, 0.5159, 0.5823], ["O", 0.3143, 0.7953, 0.3438], ["La", 0.5117, 0.163, 0.2113], ["La", 0.3743, 0.3735, 0.9555], ["La", 0.2583, 0.0359, 0.0231], ["La", 0.0719, 0.4558, 0.0186], ["O", 0.8845, 0.0877, 0.0959], ["O", 0.9425, 0.9331, 0.5141], ["La", 0.1458, 0.4679, 0.4508], ["O", 0.8493, 0.8789, 0.2086], ["O", 0.5788, 0.9927, 0.1161], ["O", 0.7914, 0.4819, 0.0697], ["O", 0.5643, 0.8645, 0.3819], ["O", 0.5684, 0.4351, 0.9494], ["La", 0.2298, 0.9015, 0.7271], ["La", 0.7616, 0.9336, 0.0339], ["Si", 0.8631, 0.9274, 0.6277], ["O", 0.6181, 0.8363, 0.906], ["O", 0.3514, 0.9083, 0.893], ["O", 0.5522, 0.007, 0.7108], ["O", 0.2656, 0.5346, 0.0696], ["O", 0.1649, 0.0774, 0.849], ["La", 0.7049, 0.2925, 0.4284], ["La", 0.6367, 0.6387, 0.9949], ["La", 0.8944, 0.4134, 0.6761], ["Si", 0.9595, 0.1993, 0.1197], ["O", 0.9695, 0.3474, 0.4338], ["O", 0.4076, 0.1652, 0.9819], ["O", 0.4661, 0.6907, 0.1142], ["O", 0.0309, 0.6499, 0.082], ["O", 0.7311, 0.9464, 0.5832], ["O", 0.8062, 0.7278, 0.4036], ["O", 0.0669, 0.8235, 0.3203], ["O", 0.5365, 0.436, 0.4038], ["O", 0.8244, 0.2246, 0.5646], ["La", 0.0095, 0.1534, 0.5279], ["La", 0.4102, 0.3356, 0.5253], ["La", 0.0348, 0.9481, 0.1785], ["La", 0.7506, 0.9303, 0.3722], ["O", 0.3909, 0.5722, 0.8396], ["O", 0.3379, 0.0511, 0.2101], ["O", 0.0243, 0.2541, 0.7103], ["O", 0.5456, 0.6565, 0.6], ["O", 0.0938, 0.1575, 0.1151], ["O", 0.2232, 0.848, 0.1062], ["La", 0.4484, 0.8628, 0.2177], ["La", 0.3628, 0.6955, 0.5097], ["O", 0.3667, 0.8951, 0.5736], ["La", 0.1976, 0.9304, 0.4377], ["O", 0.1691, 0.0513, 0.6073], ["La", 0.6596, 0.5998, 0.4459], ["La", 0.5039, 0.0295, 0.511], ["O", 0.4026, 0.3257, 0.7336], ["O", 0.3786, 0.3195, 0.1796], ["O", 0.1952, 0.3765, 0.8719], ["O", 0.7314, 0.3411, 0.7824]]}, "structure_after_r2scan": {"lattice_angstrom": [[11.861, 0.118, -0.115], [0.118, 11.55, 0.151], [-0.115, 0.151, 11.862]], "sites_fractional": [["O", 0.999, 0.5368, 0.8491], ["La", 0.978, 0.1032, 0.8686], ["La", 0.234, 0.2136, 0.2933], ["La", 0.9602, 0.73, 0.8987], ["O", 0.2967, 0.5349, 0.3453], ["O", 0.0323, 0.6056, 0.3483], ["O", 0.7069, 0.1156, 0.9068], ["La", 0.7026, 0.1532, 0.7031], ["O", 0.1796, 0.7622, 0.5731], ["La", 0.182, 0.5579, 0.7448], ["O", 0.0337, 0.5403, 0.6007], ["Si", 0.7291, 0.455, 0.1927], ["La", 0.6366, 0.7969, 0.7175], ["O", 0.6633, 0.5724, 0.2301], ["O", 0.7498, 0.4773, 0.5464], ["O", 0.2128, 0.276, 0.4997], ["O", 0.9668, 0.9233, 0.9533], ["La", 0.5491, 0.4858, 0.7455], ["O", 0.6718, 0.6214, 0.81], ["O", 0.6491, 0.1094, 0.3599], ["O", 0.5782, 0.2271, 0.5626], ["La", 0.88, 0.6715, 0.213], ["O", 0.8033, 0.7356, 0.0319], ["La", 0.9902, 0.7237, 0.501], ["O", 0.1594, 0.7376, 0.834], ["La", 0.3169, 0.7102, 0.9698], ["La", 0.1824, 0.6725, 0.2314], ["O", 0.8393, 0.4463, 0.2833], ["O", 0.1009, 0.0779, 0.3462], ["La", 0.519, 0.0208, 0.9032], ["O", 0.8867, 0.0311, 0.7086], ["O", 0.0691, 0.3981, 0.2293], ["O", 0.8623, 0.7999, 0.6883], ["O", 0.9431, 0.2905, 0.0002], ["La", 0.2197, 0.2326, 0.7243], ["La", 0.7237, 0.3101, 0.971], ["Si", 0.9551, 0.3609, 0.2909], ["O", 0.6537, 0.3403, 0.1976], ["O", 0.4031, 0.1653, 0.4021], ["La", 0.4428, 0.4966, 0.2283], ["O", 0.9119, 0.2459, 0.2263], ["O", 0.2918, 0.5085, 0.587], ["O", 0.3224, 0.7828, 0.3439], ["La", 0.5132, 0.1598, 0.212], ["La", 0.3734, 0.3734, 0.9584], ["La", 0.2585, 0.0365, 0.0253], ["La", 0.076, 0.4574, 0.0156], ["O", 0.8905, 0.0908, 0.0822], ["O", 0.9283, 0.938, 0.5116], ["La", 0.139, 0.4619, 0.4545], ["O", 0.856, 0.8821, 0.2093], ["O", 0.5827, 0.9876, 0.1204], ["O", 0.783, 0.483, 0.0716], ["O", 0.5729, 0.8521, 0.3808], ["O", 0.5636, 0.4335, 0.9497], ["La", 0.236, 0.9009, 0.7274], ["La", 0.7643, 0.9384, 0.0344], ["Si", 0.8538, 0.9269, 0.6258], ["O", 0.6205, 0.8395, 0.9052], ["O", 0.3522, 0.9083, 0.9002], ["O", 0.5504, 0.0113, 0.7138], ["O", 0.2651, 0.5322, 0.0685], ["O", 0.167, 0.0782, 0.8469], ["La", 0.7037, 0.3002, 0.4316], ["La", 0.6366, 0.6421, 0.996], ["La", 0.8894, 0.4173, 0.677], ["Si", 0.964, 0.2019, 0.1077], ["O", 0.9749, 0.3327, 0.4223], ["O", 0.405, 0.1647, 0.9866], ["O", 0.4646, 0.6867, 0.1142], ["O", 0.0304, 0.6489, 0.0847], ["O", 0.7223, 0.9479, 0.5815], ["O", 0.8108, 0.7281, 0.3998], ["O", 0.0784, 0.8274, 0.3299], ["O", 0.5355, 0.4459, 0.4098], ["O", 0.8233, 0.231, 0.5687], ["La", 0.0065, 0.1481, 0.5292], ["La", 0.41, 0.3353, 0.5252], ["La", 0.0379, 0.9501, 0.185], ["La", 0.7515, 0.9307, 0.3678], ["O", 0.3842, 0.5777, 0.8366], ["O", 0.341, 0.0465, 0.2145], ["O", 0.0259, 0.255, 0.7045], ["O", 0.5433, 0.6556, 0.6045], ["O", 0.0971, 0.1592, 0.1113], ["O", 0.2204, 0.8468, 0.1097], ["La", 0.4516, 0.8574, 0.2199], ["La", 0.3625, 0.6854, 0.5149], ["O", 0.3737, 0.892, 0.5737], ["La", 0.2131, 0.9321, 0.4365], ["O", 0.1651, 0.0434, 0.6061], ["La", 0.6581, 0.6142, 0.4455], ["La", 0.5128, 0.0259, 0.5127], ["O", 0.4057, 0.3205, 0.7334], ["O", 0.3819, 0.3179, 0.181], ["O", 0.1978, 0.3784, 0.8683], ["O", 0.7312, 0.3431, 0.7842]]}, "run_times": ["r²SCAN and HSE06 on the channel's crystal in our DFT code (4 atoms): 11 s on 16 vCPUs (Intel Xeon).", "melt, quench and vibrations of the glass with PET-MAD, 6 runs (97 atoms): 786 to 857 s each on 4 vCPUs (Intel Xeon).", "r²SCAN relaxation of the glass in our DFT code, 6 runs (97 atoms): 129 to 767 s each on 16 vCPUs (AMD EPYC, Intel Xeon).", "levels of the glass in our DFT code, once with HSE06 and twice with dielectric-dependent PBE0, 6 runs (97 atoms): 252 to 488 s each on 16 vCPUs (AMD EPYC, Intel Xeon).", "melt and quench of the insulator on the channel with PET-MAD, 10 runs (274 atoms): 619 to 1,466 s each on 16 vCPUs (AMD EPYC, Intel Xeon).", "r²SCAN relaxation of the stack in our DFT code, 10 runs (364 atoms): 584 to 950 s each on 16 vCPUs (AMD EPYC, Intel Xeon)."]}